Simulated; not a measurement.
{"formula": "Y3NbFe8", "space_group": "R3m", "property": "orbital make-up of the electronic states", "method": {"name": "r²SCAN, with Löwdin's projections of the states", "program": "our DFT code", "known_error": "In our tests on 61 crystals, our DFT code and VASP agreed within 0.05 eV on a centre and 1 point on a share nine times in ten, but another choice of orbitals often changes a share by 10 to 60% of itself, and typically moves a centre by 0.1 eV, or by 0.3 for an early metal's d and 0.7 for a metal's p."}, "notes": ["Our DFT code projects the states on free atoms' orbitals, made orthogonal by Löwdin's method, and our own script averages over energy, so counts and shares are approximate.", "A shell's centre is the mean energy of the middle 80% of its filled states, over all its element's atoms, and its marks are the means around their 10% and 90% points. Its count includes its share of the bonds, so a formally empty shell has one too.", "Energies are from the Fermi level, and states are counted down to −12 eV, or −17 for Y 4d and Nb 4d. A shell may have gaps between its marks, so its centre is a mean and needn't be a level. Weight in a distant band can pull a mark far out, and the centre too.", "Densities of states are of both spins, and are converged to about 5%, except beside narrow peaks and in dips. Those at the Fermi level are averaged over about 0.1 eV, so beside a steep edge they take in its tail.", "The rest of the states lies in shells that aren't named, such as most elements' outer s, or in no orbital, as between the atoms. Most metals' empty p shells aren't projected on, so their neighbours' counts and shares take in part of that weight.", "The d shell of Y is wide enough to take in part of the neighbours' states, so its weight in the filled states and at the Fermi level can be too high.", "The remaining notes are on the crystal's structure and ground state.", "r²SCAN puts the magnetic metals Cr, Fe and Co too low in energy beside many of their compounds, so one that has been made can seem unstable, most of all where that element is among its competing phases.", "r²SCAN can give a metal moments that are too large, or that the real one lacks, and can choose the wrong order."], "values": {"filled_shells": {"Y 4d": {"electrons_per_atom": 2.4, "centre_eV": -2.06, "lower_mark_eV": -4.3, "upper_mark_eV": -0.5}, "Nb 4d": {"electrons_per_atom": 4.2, "centre_eV": -2.29, "lower_mark_eV": -4.1, "upper_mark_eV": -0.7}, "Fe 3d": {"electrons_per_atom": 6.7, "centre_eV": -2.35, "lower_mark_eV": -3.9, "upper_mark_eV": -0.7}}, "states_at_the_fermi_level_per_eV_per_atom": 0.29, "mean_states_per_eV_per_atom_in_ranges_from_the_fermi_level": {"−1.5 to 0 eV": 1.27, "−0.3 to 0 eV": 0.34, "0 to 0.3 eV": 0.52, "0 to 1.5 eV": 0.88}, "shares_at_the_fermi_level_percent": {"Fe 3d": 47, "Y 4d": 14, "Nb 4d": 13, "the rest": 26}, "states_at_the_fermi_level_per_eV_per_atom_of_its_element": {"Y 4d": 0.17, "Nb 4d": 0.45, "Fe 3d": 0.2}}, "structure": {"cell": {"a": 5.126, "c": 25.099}, "sites": [["Y", "3a", 0, 0, 0], ["Y", "3a", 0, 0, 0.1258], ["Y", "3a", 0, 0, 0.5021], ["Nb", "3a", 0, 0, 0.6264], ["Fe", "3a", 0, 0, 0.313], ["Fe", "3a", 0, 0, 0.8133], ["Fe", "9b", 0.166, 0.834, 0.8987], ["Fe", "9b", 0.1679, 0.8321, 0.3941]], "relaxed_in": "r²SCAN", "starting_structure": "a calculated one from the Alexandria database"}, "ground_state": {"method": "r²SCAN", "program": "our DFT code", "energy_above_hull_meV_per_atom": 51, "magnetic_order": "ferrimagnetic"}, "notes_on_the_results": {"notes": ["Within 1.5 eV of the Fermi level the density of states, per eV and atom and averaged over about 0.1 eV, is highest (2.02) at −0.90 eV. It stays above half of that from −1.53 to −0.33 eV, which reaches beyond those 1.5 eV. Within 1.5 eV of the Fermi level it is lowest (0.22) at −0.10 eV."]}, "run_times": {"this_property": ["Our DFT code, r²SCAN single point with density of states (12 atoms, 8×8×8 k-mesh, 15×15×15 k-mesh for the density of states, spin-polarised): 2.2 min on 16 vCPUs (AMD EPYC)."]}}